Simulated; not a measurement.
{"formula": "Cs2InAlCl6", "space_group": "Fm-3m", "property": "refractive index and optical absorption", "method": {"name": "r²SCAN+rVV10 by independent particles, moved to HSE06's gap, without excitons, local fields, phonons or spin–orbit coupling", "program": "dft", "known_error": "In our tests on 54 crystals with direct gaps over 1.2 eV, it missed the refractive index measured below the gap by 3% on average, while Abbe numbers were about a quarter too high, and absorption near the edge was often only half the measured."}, "notes": ["The onsets share the error of HSE06's gap. In our tests on 31 oxides and halides of Zn, Cd, Ga, In, Ge, Sn or Sb, HSE06's gap was nearly always narrower than the measured one, by 0.55 eV on average.", "The remaining notes are on the crystal's structure and ground state.", "The gap of a halide in r²SCAN+rVV10 is typically 25 to 35% too narrow, by our tests."], "structure": {"cell": {"a": 10.615}, "sites": [["Cs", "8c", 0.25, 0.25, 0.25], ["In", "4a", 0, 0, 0], ["Al", "4b", 0.5, 0.5, 0.5], ["Cl", "24e", 0.2802, 0, 0]], "relaxed_in": "r²SCAN+rVV10", "starting_structure": "a calculated one from the Materials Project"}, "values": {"refractive_index_at_long_wavelengths": 1.84, "electronic_permittivity": 3.39, "refractive_index_at_589_nm": 1.9, "abbe_number": 19, "onset_of_direct_absorption_at_1_per_μm_eV": 3.98, "onset_above_band_gap_eV": 0.47, "onset_of_direct_absorption_at_10_per_μm_eV": 4.01, "direct_absorption_at_589_nm_per_μm": 0, "efficiency_of_an_ideal_solar_cell_0.5_μm_thick_by_direct_absorption_percent": 0.0}, "ground_state": {"method": "r²SCAN+rVV10", "program": "dft", "energy_above_hull_meV_per_atom": 48, "magnetic_order": "none"}, "notes_on_the_results": {"notes": ["Every transition is moved up by 0.48 eV, which makes the least direct gap 3.98 eV, as in HSE06. The band gap in HSE06 is 3.51 eV, and without phonons nothing is absorbed between the two.", "The transition across r²SCAN+rVV10's least direct gap, at L, is allowed: its Kane energy 2|p|²/m is 2.78 eV, as a mean over polarisations.", "Up to 11 eV, the mean ε₂, smoothed by 0.1 eV, has 6 peaks, of which the lowest in energy and the most prominent are 3.1 at 4.3 eV, 3.2 at 5.3 eV, 3.6 at 8.6 eV and 3.3 at 10.8 eV."]}, "run_times": {"this_property": ["HSE06 single point with band energies (10 atoms, 16 k-points, bands at 2 k-points): 7 s on 16 vCPUs (Intel Xeon).", "r²SCAN+rVV10 single point with independent-particle optics (10 atoms, 4×4×4 k-mesh, 91 bands, k·p interpolation between the k-points): 27 s on 4 vCPUs (Intel Xeon).", "r²SCAN+rVV10 single point with independent-particle optics (10 atoms, 4×4×4 k-mesh, 1 k-point for the optics, 23 empty bands): 19 s on 4 vCPUs (Intel Xeon).", "Together these used 4.9 vCPU-minutes."]}}